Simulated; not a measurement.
{"formula": "ThZn4Ga3", "space_group": "P4/mmm", "property": "orbital make-up of the electronic states", "method": {"name": "r²SCAN, with Löwdin's projections of the states", "program": "our DFT code", "known_error": "In our tests on 61 crystals, our DFT code and VASP agreed within 0.05 eV on a centre and 1 point on a share nine times in ten, but another choice of orbitals often changes a share by 10 to 60% of itself, and typically moves a centre by 0.1 eV, or by 0.3 for an early metal's d and 0.7 for a metal's p."}, "notes": ["Our DFT code projects the states on free atoms' orbitals, made orthogonal by Löwdin's method, and our own script averages over energy, so counts and shares are approximate.", "A shell's centre is the mean energy of the middle 80% of its filled states, over all its element's atoms, and its marks are the means around their 10% and 90% points. Its count includes its share of the bonds, so a formally empty shell has one too.", "In our tests against measurement (in arXiv:1505.05245 and arXiv:2007.11150), r²SCAN put the d states of Zn and Cd 1.6 to 3.2 eV too high.", "Energies are from the Fermi level, and states are counted down to −12 eV, or −17 for Th 6d, Zn 3d, Ga 4s and Ga 4p. A shell may have gaps between its marks, so its centre is a mean and needn't be a level. Weight in a distant band can pull a mark far out, and the centre too.", "Densities of states are of both spins, and are converged to about 5%, except beside narrow peaks and in dips. Those at the Fermi level are averaged over about 0.1 eV, so beside a steep edge they take in its tail.", "The rest of the states lies in shells that aren't named, such as most elements' outer s, or in no orbital, as between the atoms. Most metals' empty p shells aren't projected on, so their neighbours' counts and shares take in part of that weight.", "The d shell of Th is wide enough to take in part of the neighbours' states, so its weight in the filled states and at the Fermi level can be too high.", "The f shell of Th is empty in the free atom, so its count is mixed in from other states, and its weight in the filled states and at the Fermi level depends much on the projection.", "These states are calculated without spin–orbit coupling, which would split Th 5f and Th 6d."], "values": {"filled_shells": {"Th 6d": {"electrons_per_atom": 3.0, "centre_eV": -2.8, "lower_mark_eV": -7.6, "upper_mark_eV": -0.7}, "Th 5f": {"electrons_per_atom": 0.5, "centre_eV": -1.52, "lower_mark_eV": -4.9, "upper_mark_eV": -0.2}, "Zn 3d": {"electrons_per_atom": 9.9, "centre_eV": -7.77, "lower_mark_eV": -8.2, "upper_mark_eV": -7.4}, "Ga 4s": {"electrons_per_atom": 1.3, "centre_eV": -7.12, "lower_mark_eV": -9.7, "upper_mark_eV": -2.5}, "Ga 4p": {"electrons_per_atom": 3.0, "centre_eV": -3.21, "lower_mark_eV": -7.5, "upper_mark_eV": -0.9}}, "states_at_the_fermi_level_per_eV_per_atom": 0.2, "mean_states_per_eV_per_atom_in_ranges_from_the_fermi_level": {"−1.5 to 0 eV": 0.34, "−0.3 to 0 eV": 0.22, "0 to 0.3 eV": 0.21, "0 to 1.5 eV": 0.44}, "shares_at_the_fermi_level_percent": {"Ga 4p": 36, "Th 5f": 18, "Th 6d": 16, "Ga 4s": 5, "Zn 3d": 2, "the rest": 23}, "states_at_the_fermi_level_per_eV_per_atom_of_its_element": {"Th 6d": 0.25, "Th 5f": 0.27, "Zn 3d": 0.008, "Ga 4s": 0.027, "Ga 4p": 0.19}}, "structure": {"cell": {"a": 4.285, "c": 7.861}, "sites": [["Th", "1a", 0, 0, 0], ["Zn", "4i", 0, 0.5, 0.3253], ["Ga", "1b", 0, 0, 0.5], ["Ga", "2h", 0.5, 0.5, 0.1536]], "relaxed_in": "r²SCAN", "starting_structure": "a calculated one from the Alexandria database"}, "ground_state": {"method": "r²SCAN", "program": "our DFT code", "energy_above_hull_meV_per_atom": 0, "magnetic_order": "none"}, "notes_on_the_results": {"notes": ["Within 1.5 eV of the Fermi level the density of states, per eV and atom and averaged over about 0.1 eV, is highest (1.00) at +1.45 eV. Within 1.5 eV of the Fermi level it is lowest (0.18) at +0.60 eV."]}, "run_times": {"this_property": ["Our DFT code, r²SCAN single point with density of states (8 atoms, 320 k-points, 2,025-point k-mesh for the density of states): 21 s on 16 vCPUs (Intel Xeon)."]}}